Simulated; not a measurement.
{"formula": "Rb5AsS4F2", "space_group": "Amm2", "property": "relaxed structure and formation energy", "method": {"name": "r²SCAN+rVV10", "program": "dft"}, "notes": ["A learned potential took the relaxation's first steps, and DFT finished it. No distortion of lower symmetry was looked for, except any that an order of spins or orbitals brings, so the crystal may be unstable against one.", "The hull is built from a list of measured and predicted phases of these elements, in the same method. Most of those were relaxed by a learned potential and then loosely by DFT, which in a few left the potential's cell as it was.", "A label such as Rb1 counts that element's sites, in the structure's order.", "Our list of phases has no other structure of this formula, so none was compared.", "The gap in r²SCAN+rVV10 is typically 20 to 30% too narrow, by our tests."], "structure": {"cell": {"a": 8.505, "b": 11.821, "c": 7.351}, "sites": [["Rb", "2a", 0, 0, 0], ["Rb", "8f", 0.2268, 0.2034, 0.3913], ["As", "2b", 0.5, 0, 0.8922], ["S", "4c", 0.2914, 0, 0.72], ["S", "4e", 0.5, 0.1457, 0.0713], ["F", "4d", 0, 0.2101, 0.1285]], "relaxed_in": "r²SCAN+rVV10", "before_relaxation": {"source": "a calculated one from the Alexandria database", "space_group": "Amm2", "cell": {"a": 8.645, "b": 12.247, "c": 7.485}, "sites": [["Rb", "2a", 0, 0, 0], ["Rb", "8f", 0.2297, 0.2037, 0.4014], ["As", "2b", 0.5, 0, 0.8945], ["S", "4c", 0.2921, 0, 0.7249], ["S", "4e", 0.5, 0.1423, 0.0731], ["F", "4d", 0, 0.2046, 0.1394]]}}, "values": {"formation_energy_eV_per_atom": -1.606, "energy_above_hull_meV_per_atom": 79, "cohesive_energy_eV_per_atom": 3.38, "band_gap_eV": 2.35, "gap_is_direct": true, "least_direct_gap_eV": 2.35, "density_g_per_cm3": 3.0, "volume_Å3_per_atom": 30.79, "magnetic_order": "none", "dimensions_of_bonding": 3, "is_polar": true, "nearest_neighbours_Å": {"As–S": 2.17, "Rb–F": 2.66}, "neighbours": {"Rb1": "2 F at 2.66 Å (138° apart) and 2 S at 3.22 Å [RbF₂S₂, with angles of 101, 103 and 138°]", "Rb2": "2 F at 2.73 and 2.79 Å (87° apart) and 4 S at 3.21 to 3.77 Å", "As": "4 S (2 at 2.17 and 2 at 2.18 Å) [AsS₄ tetrahedron]", "S1": "1 As at 2.18 Å and 5 Rb (1 at 3.22, 2 at 3.45 and 2 at 3.77 Å)", "S2": "1 As at 2.17 Å and 4 Rb (2 at 3.21 and 2 at 3.38 Å)", "F": "5 Rb (1 at 2.66, 2 at 2.73 and 2 at 2.79 Å)"}, "shortest_distances_of_other_pairs_Å": {"Rb–Rb": 3.84, "Rb–As": 4.21}, "lowest_mixture_of_other_formulas": [{"formula": "Rb3AsS4", "space_group": "Pnma", "share_of_atoms": 0.667, "formation_energy_eV_per_atom": -1.069, "structure_is_from": "Alexandria"}, {"formula": "RbF", "space_group": "Fm-3m", "share_of_atoms": 0.333, "formation_energy_eV_per_atom": -2.916, "structure_is_from": "the Materials Project"}], "energy_above_that_mixture_meV_per_atom": 79}, "notes_on_the_results": {"notes": ["The formation energy is relative to bcc Rb, grey As, orthorhombic S₈ and F₂ molecules.", "No moments survive from a start with parallel spins.", "The band gap is direct, at the zone-boundary point k = (0, 1, 0). The valence bands are as high at the zone-boundary point k = (0.5, 1, 0), to within 0.01 eV. Here k is in the reciprocal axes of the conventional cell."], "on_the_method": {"known_error": "On compounds with a large volume per atom in our tests, it missed measured formation enthalpies by 0.06 eV per atom and volumes by 1.7% on average. Its competing phases and elements may have used any of our builds. Put on one zero, their energies agreed within 0.13 meV per atom in nine of ten, but about one magnetic run in fifty ended in another state."}}, "run_times": {"relaxation_and_ground_state": ["The learned potential PET-MAD, first guess at the structure, which DFT may not use (12 atoms): 14 s on 4 vCPUs (AMD EPYC).", "r²SCAN+rVV10 single point, 2 runs (12 atoms): 37 s (36 k-points, spin-polarised) and 43 s (128 k-points) on 4 vCPUs (Intel Xeon).", "r²SCAN+rVV10 relaxation (12 atoms, 36 k-points, 6 steps): 7 s on 16 vCPUs (AMD EPYC).", "r²SCAN+rVV10 single point with band energies (12 atoms, 36 k-points, bands at 44 k-points): 9 s on 16 vCPUs (Intel Xeon).", "r²SCAN+rVV10 single point with band energies (12 atoms, 36 k-points, bands at 8 k-points): 15 s on 4 vCPUs (Intel Xeon).", "Together these used 12 vCPU-minutes."]}}